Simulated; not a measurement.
{"formula": "HoFe2B2", "space_group": "I4/mmm", "property": "shifts of the vibrations at Γ with pressure", "method": {"name": "harmonic modes at Γ, from force constants by displacements in r²SCAN, in cells with 2% less and more volume, with the shape and atoms relaxed, in the same magnetic order", "program": "Our DFT code, with our own scripts for the modes and their slopes", "known_error": "In our only test on a metal, Sb, the slope was nearly twice the measured one, while in 14 insulators without moments, half of 62 measured slopes, all under 10 cm⁻¹ per GPa, were met within 0.4."}, "notes": ["A Grüneisen parameter is −d ln ν/d ln V, and a slope is that times the frequency over the bulk modulus, both at zero pressure and 0 K.", "In our tests, two codes' Grüneisen parameters differed by up to 0.15 for lines above 170 cm⁻¹, and mostly by up to 0.4 for those from 90 to 150, and none under 90 was compared. For a line near 90 cm⁻¹ that pressure softens fast, they were −5.9 and −4.4.", "In our tests on 20 non-magnetic metals in r²SCAN, 1.5 times the k-points along each axis changed the highest line's Grüneisen parameter by 3% or less in 18, and by 10 and 14% in the other two.", "The k-points can move a metal's low modes far: in our tests a denser mesh raised one by half in one metal, and made a large imaginary one real in another.", "Wavevectors q are in the reciprocal axes of the conventional cell.", "Our tests of these vibrations against measurement had no crystal with a partly filled 4f shell in the core.", "The remaining notes are on the crystal's structure and ground state.", "Ho is calculated as trivalent, with its 4f electrons held in the core, so their moment and levels are left out. Its PAW file is pslibrary's, regenerated with an added f projector that was set by agreement with VASP.", "r²SCAN puts the magnetic metals Cr, Fe and Co too low in energy beside many of their compounds, so one that has been made can seem unstable, most of all where that element is among its competing phases.", "r²SCAN can give a metal moments that are too large, or that the real one lacks, and can choose the wrong order."], "caution": "Some of these results are doubtful; see the notes after them.", "structure": {"cell": {"a": 3.457, "c": 9.667}, "sites": [["Ho", "2a", 0, 0, 0], ["Fe", "4d", 0, 0.5, 0.25], ["B", "4e", 0, 0, 0.3775]], "relaxed_in": "r²SCAN", "starting_structure": "a calculated one from the Materials Project"}, "values": {"highest_mode_slope_cm-1_per_GPa": 4.7, "highest_mode_gruneisen_parameter": 1.09, "least_gruneisen_parameter_of_modes_from_50_cm-1": 0.14, "modes": [{"frequency_cm-1": 150, "symmetry": "Eu", "allowed_in": "infrared", "gruneisen_parameter": 2.6, "slope_cm-1_per_GPa": 3.1, "kinetic_energy_and_motion": "Fe 54%, Ho 44%"}, {"frequency_cm-1": 210, "symmetry": "A2u", "allowed_in": "infrared", "gruneisen_parameter": 2.52, "slope_cm-1_per_GPa": 4.1, "kinetic_energy_and_motion": "Fe 48%, Ho 45%"}, {"frequency_cm-1": 286, "symmetry": "B1g", "allowed_in": "Raman", "gruneisen_parameter": 1.55, "slope_cm-1_per_GPa": 3.4, "kinetic_energy_and_motion": "Fe 100%"}, {"frequency_cm-1": 305, "symmetry": "A1g", "allowed_in": "Raman", "gruneisen_parameter": 0.45, "slope_cm-1_per_GPa": 1.1, "kinetic_energy_and_motion": "B 100%; stretches Fe–B"}, {"frequency_cm-1": 312, "symmetry": "Eg", "allowed_in": "Raman", "gruneisen_parameter": 1.21, "slope_cm-1_per_GPa": 2.9, "kinetic_energy_and_motion": "Fe 90%"}, {"frequency_cm-1": 497, "symmetry": "Eu", "allowed_in": "infrared", "gruneisen_parameter": 0.14, "slope_cm-1_per_GPa": 0.5, "kinetic_energy_and_motion": "B 90%; stretches Fe–B"}, {"frequency_cm-1": 542, "symmetry": "Eg", "allowed_in": "Raman", "gruneisen_parameter": 0.88, "slope_cm-1_per_GPa": 3.7, "kinetic_energy_and_motion": "B 90%; stretches Fe–B"}, {"frequency_cm-1": 554, "symmetry": "A2u", "allowed_in": "infrared", "gruneisen_parameter": 1.09, "slope_cm-1_per_GPa": 4.7, "kinetic_energy_and_motion": "B 85%; stretches Fe–B"}], "bulk_modulus_GPa": 129, "percent_change_of_axes_for_1_percent_of_volume": {"a": 0.13, "c": 0.73}}, "ground_state": {"method": "r²SCAN", "program": "our DFT code", "energy_above_hull_meV_per_atom": 48, "magnetic_order_without_4f_moments": "ferromagnetic"}, "notes_on_the_results": {"notes": ["If it's really a metal, free electrons largely hide the infrared lines.", "Its harmonic spectrum, by frozen waves, has a mode of 51i cm⁻¹ at q = (1/2, 0, 0), so the crystal may distort at 0 K, and all of this is for the undistorted structure. r²SCAN can invent an imaginary mode in a magnetic metal: in our test it gave a stable ferromagnet (hcp Co) a large one, in two programs."]}, "run_times": {"this_property": ["Our DFT code, r²SCAN relaxation in a fixed cell, 5 runs (5 atoms, 1,600 k-points, spin-polarised, 3 steps): 9 to 13 s each on 16 vCPUs (AMD EPYC), summing to 57 s.", "Our DFT code, r²SCAN finite-difference Γ-point phonons with their ground state, 3 runs (5 atoms, 1,600 k-points, spin-polarised): 1.9 to 2.3 min each on 16 vCPUs (Intel Xeon), summing to 6.4 min.", "Together these used 2.0 vCPU-hours."]}}